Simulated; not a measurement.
{"series": "Splitting the dimer of M(OEt)5, in the gas", "what_changes": "the central atom, M", "about": "These values are gathered from the members' own records, and the series may have further members that aren't given here. A pair of members is compared in the methods that have both. The methods disagree on it if two put it in opposite orders, each by more than any stated margin, and it's otherwise too close to tell if one is within that margin. Signs are counted likewise. A percentage is null where the mean size is within the margin. Agreement between methods doesn't show that they're right.", "quantities": [{"quantity": "the reaction's enthalpy at 298 K, in kJ/mol", "methods_and_checks": ["Single points, in Gaussian bases, on PBE0-D3(BJ) structures, with shared vibrational and spin–orbit terms. CCSD(T) is in a triple-zeta basis, with MP2's correction to quadruple zeta. A member may never have been made. The check that follows covers only the members that are marked as within it. On 20 measured enthalpies of splitting dimers (halides of Li, Na, K, Al, Ga, In, Sn and Fe, and Al2Me6), ωB97M-V is off by a mean of 5 kJ/mol (3.1%), and passes the marks that were set beforehand."], "members": [{"member": "Nb(OEt)5", "note": "The dimer is bridged by 2 OEt.", "ωB97M-V": 157.2, "PBE0-D3(BJ)": 134.8, "r²SCAN-D4": 135.5, "ωB97M(2)": 158.3}, {"member": "Ta(OEt)5", "note": "The dimer is bridged by 2 OEt.", "ωB97M-V": 175.7, "PBE0-D3(BJ)": 152.0, "r²SCAN-D4": 150.1, "ωB97M(2)": 178.8}, {"member": "Mo(OEt)5", "note": "The dimer is bridged by 2 OEt. The methods disagree on the spin of [Mo(OEt)5]2: the broken-symmetry singlet (a mixture of spins, with ⟨S²⟩ = 1.00 in ωB97M-V) is lower in r²SCAN-D4. Every value is for the triplet.", "ωB97M-V": 142.3, "PBE0-D3(BJ)": 110.5, "r²SCAN-D4": 130.5, "ωB97M(2)": 143.9}, {"member": "W(OEt)5", "note": "The dimer is bridged by 2 OEt. The methods disagree on the spin of [W(OEt)5]2: the singlet is lower in PBE0-D3(BJ) and r²SCAN-D4 and ωB97M(2). Every value is for the triplet.", "ωB97M-V": 168.9, "PBE0-D3(BJ)": 139.1, "r²SCAN-D4": 153.0, "ωB97M(2)": 170.5}], "agreement": {"margin": 4.0, "all methods": {"on_each_member's_sign": {"agree": 4, "disagree": 0}, "on_each_pair's_order": {"agree": 5, "disagree": 0, "too_close_to_tell": 1}}, "PBE0-D3(BJ) against ωB97M-V": {"on_each_member's_sign": {"agree": 4, "disagree": 0}, "on_each_pair's_order": {"agree": 6, "disagree": 0}, "mean_difference": -26.9, "mean_absolute_difference_as_percent_of_the_mean_size": 16.7, "mean_absolute_difference_in_changes_between_members_as_percent_of_their_mean_size": 30.7}, "r²SCAN-D4 against ωB97M-V": {"on_each_member's_sign": {"agree": 4, "disagree": 0}, "on_each_pair's_order": {"agree": 5, "disagree": 0, "too_close_to_tell": 1}, "mean_difference": -18.8, "mean_absolute_difference_as_percent_of_the_mean_size": 11.6, "mean_absolute_difference_in_changes_between_members_as_percent_of_their_mean_size": 42.2}, "ωB97M(2) against ωB97M-V": {"on_each_member's_sign": {"agree": 4, "disagree": 0}, "on_each_pair's_order": {"agree": 6, "disagree": 0}, "mean_difference": 1.85, "mean_absolute_difference_as_percent_of_the_mean_size": 1.1, "mean_absolute_difference_in_changes_between_members_as_percent_of_their_mean_size": 5.4}}}]}